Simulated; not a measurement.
{"formula": "SrPd2AlSn", "space_group": "P4/nmm", "property": "electric field gradients and quadrupole couplings", "method": {"name": "r²SCAN", "program": "our DFT code", "known_error": "In our tests on 74 crystals, 83 quadrupole couplings of various elements lay typically 10% from the measured ones, and within 25% four times in five, though small ones can be far off."}, "notes": ["The gradients are for atoms at rest. Vzz is the tensor's principal value of largest size. A coupling is the size of eQVzz/h, for the isotope's tabulated quadrupole moment Q (Stone, IAEA, INDC(NDS)-0833, 2021). A site's number counts its element's sites in the structure's order.", "Spin–orbit coupling is left out, which can move the gradients at and beside Sn. In our tests it moved some heavy elements' by next to nothing, and Bi's in Bi₂Se₃ by over half."], "caution": "Some of these results are doubtful; see the notes after them.", "structure": {"origin_choice": 2, "cell": {"a": 4.531, "c": 10.577}, "sites": [["Sr", "2c", 0.25, 0.25, 0.2495], ["Pd", "2a", 0.75, 0.25, 0], ["Pd", "2c", 0.25, 0.25, 0.6103], ["Al", "2b", 0.75, 0.25, 0.5], ["Sn", "2c", 0.25, 0.25, 0.8663]], "relaxed_in": "r²SCAN", "starting_structure": "a calculated one from the Open Quantum Materials Database"}, "values": {"sites": {"Sr": {"Vzz_1e21_V_per_m2": -0.06, "asymmetry": 0.0, "isotope": "87Sr", "quadrupole_coupling_size_MHz": 0.407, "highest_NQR_line_MHz": 0.068}, "Pd1": {"Vzz_1e21_V_per_m2": 2.01, "asymmetry": 0.0, "isotope": "105Pd", "quadrupole_coupling_size_MHz": 32.1, "highest_NQR_line_MHz": 9.63}, "Pd2": {"Vzz_1e21_V_per_m2": -1.26, "asymmetry": 0.0, "isotope": "105Pd", "quadrupole_coupling_size_MHz": 20.1, "highest_NQR_line_MHz": 6.02}, "Al": {"Vzz_1e21_V_per_m2": 0.81, "asymmetry": 0.0, "Vzz_axis": "along c", "isotope": "27Al", "quadrupole_coupling_size_MHz": 2.87, "highest_NQR_line_MHz": 0.862}, "Sn": {"Vzz_1e21_V_per_m2": 1.87, "asymmetry": 0.0}}}, "ground_state": {"method": "r²SCAN", "program": "our DFT code", "energy_above_hull_meV_per_atom": 108, "magnetic_order": "none"}, "notes_on_the_results": {"notes": ["By Löwdin's projections, Al's p orbital along the axis of Vzz holds 0.70 electrons, and the two across it 0.71 each on average. These counts move charge from anions to cations, so they compare only between sites with like neighbours, and to about 0.03 electron. In our tests an imbalance of under 0.2 electron followed the gradient poorly.", "The gradient at Pd1 and Pd2 is what is left of large parts that cancel. In our repeats of gradients over 0.3 × 10²¹ V/m² that passed our other checks, our DFT code's and VASP's sizes differed by over a quarter at 3 of 36 sites of Pd and 12 of 55 of Pt.", "At Sr, Pd1, Pd2 and Sn, a coarser mesh of k-points may change the gradient by up to a quarter, or by 0.04 × 10²¹ V/m² where it is small."]}, "run_times": {"this_property": ["Our DFT code, r²SCAN single point with electric field gradients (10 atoms, 1,800 k-points): 17 s on 16 vCPUs (AMD EPYC).", "Our DFT code, r²SCAN single point with electric field gradients (10 atoms, 864 k-points): 46 s on 4 vCPUs (Intel Xeon).", "Our DFT code, r²SCAN single point (10 atoms, 384 k-points): 18 s on 4 vCPUs (AMD EPYC).", "Together these used 8.8 vCPU-minutes."]}}